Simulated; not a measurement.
{"material": "NiAl(110) on Nb-ended NbB₂(0001) (aluminium diboride structure)", "family": "metal films on borides", "design": {"metal": "NiAl(110)", "substrate": "NbB2(0001):Nb"}, "interface": "NiAl(110) on Nb-ended NbB₂(0001) (aluminium diboride structure)", "metal_structure": "caesium chloride", "model": "A clean film on a clean face, at 0 K. It is strained to a common cell with at least six of its atoms to a layer, and never to a smaller one or a multiple of that, even where the two lattices match, so it usually meets the face at many different sites. The work of adhesion is the work to part them, or twice the metal's surface energy if that is less. The contact angle follows from it by the Young–Dupré equation.", "method": "r²SCAN+rVV10 with PAW at 450 eV, in the DFT code. The learned potential PET-MAD searched for the face's reconstruction and the film's placing, and DFT relaxed the lowest that it found, with the ceramic's lower half held and the film's outer layers rigid. There is no dipole correction. Each material's crystal and surface energy, and an insulator's band edges, were calculated once beforehand, and aren't among this design's timed runs.", "check_against_measurements": {"summary": "The work of adhesion was compared with published wetting, mostly read at second hand (Samsonov 1973, Passerone 2006 and 2007, and others). Nearly all is of liquid drops, whose works were divided by 0.78, the median ratio of the liquids' measured tensions to the calculated surface energies. On 18 pairs, changes were 1.21 J/m² off, against 1.36 for predicting none. All 18 were calculated to wet fully, though 13 were measured at over 90°, perhaps on oxidised faces. Each value is then twice the metal's surface energy, whatever the substrate. With one disputed pair, Cu on TiB₂, the method is no better than predicting no change. The height is unchecked. Those pairs are all on TiB₂, ZrB₂ and HfB₂, so the other borides are unchecked, as are films of Sb, Bi and compounds.", "properties": {"work of adhesion": {"bar": "missed, with an error in a change of 1.21 J/m² where at most 0.45 was allowed, and 55% of signs right where 80% were needed", "least_change_taken_as_resolved": "1.3 J/m²"}}}, "warnings": ["The film is perfectly ordered, and none of its elements is let gather at a face. Its contact angle is only formal."], "work_of_adhesion_J_per_m2": 4.0, "work_to_part_J_per_m2": 4.38, "work_to_part_before_sides_relax_J_per_m2": 4.77, "work_to_part_by_PET_MAD_J_per_m2": 3.84, "given_back_as_sides_relax_J_per_m2": {"film": 0.2, "ceramic": 0.2}, "contact_angle_degrees": 0, "metal_surface_energy_J_per_m2": 2.0, "ceramic_surface_energy_mean_of_both_faces_J_per_m2": 3.32, "first_layer_above_highest_ceramic_atom_angstrom": 2.13, "first_layer_to_nearest_ceramic_atom": {"Al–B": {"least_angstrom": 3.91, "mean_angstrom": 3.92, "film_atoms": 6, "film_atoms_near_the_least": 6, "near_means_within_angstrom": 0.35}, "Al–Nb": {"least_angstrom": 2.76, "mean_angstrom": 2.77, "film_atoms": 6, "film_atoms_near_the_least": 6, "near_means_within_angstrom": 0.35}, "Ni–B": {"least_angstrom": 3.9, "mean_angstrom": 4.12, "film_atoms": 6, "film_atoms_near_the_least": 5, "near_means_within_angstrom": 0.35}, "Ni–Nb": {"least_angstrom": 2.43, "mean_angstrom": 2.54, "film_atoms": 6, "film_atoms_near_the_least": 6, "near_means_within_angstrom": 0.35}}, "in_the_top_angstrom_of_a_cell_of_the_bare_face": "1 Nb", "area_angstrom2": 66.6, "film_principal_strains": [0.0228, -0.0605], "angle_as_laid_between_film_shortest_in_plane_bond_and_face_shortest_repeat_degrees": 27.0, "k_mesh": [5, 2, 1], "crystals": ["NiAl is indexed in Pm-3m, with a = 2.857 Å, as DFT relaxed it. It started from the Crystallography Open Database's entry 9008802, which PET-MAD relaxed first."], "structure_relaxed_by_PET_MAD": {"cell_angstrom": [[-0.0, 5.369, 0.0], [-12.399, 0.0, 0.0], [0.0, 0.0, 27.73]], "elements": ["B", "B", "B", "B", "B", "B", "B", "B", "B", "B", "B", "B", "B", "B", "B", "B", "Nb", "Nb", "Nb", "Nb", "Nb", "Nb", "Nb", "Nb", "B", "B", "B", "B", "B", "B", "B", "B", "B", "B", "B", "B", "B", "B", "B", "B", "Nb", "Nb", "Nb", "Nb", "Nb", "Nb", "Nb", "Nb", "B", "B", "B", "B", "B", "B", "B", "B", "B", "B", "B", "B", "B", "B", "B", "B", "Nb", "Nb", "Nb", "Nb", "Nb", "Nb", "Nb", "Nb", "Al", "Al", "Al", "Al", "Al", "Al", "Ni", "Ni", "Ni", "Ni", "Ni", "Ni", "Al", "Al", "Al", "Al", "Al", "Al", "Ni", "Ni", "Ni", "Ni", "Ni", "Ni", "Al", "Al", "Al", "Al", "Al", "Al", "Ni", "Ni", "Ni", "Ni", "Ni", "Ni", "Al", "Al", "Al", "Al", "Al", "Al", "Ni", "Ni", "Ni", "Ni", "Ni", "Ni"], "positions_angstrom": [[-9.299, 1.789, 5.5], [-10.849, 4.474, 5.5], [-6.2, 1.789, 5.5], [-7.75, 4.474, 5.5], [-3.1, 1.789, 5.5], [-4.65, 4.474, 5.5], [-0.0, 1.789, 5.5], [-1.55, 4.474, 5.5], [-7.749, 0.894, 5.5], [-9.299, 3.579, 5.5], [-4.65, 0.894, 5.5], [-6.199, 3.579, 5.5], [-1.55, 0.894, 5.5], [-3.1, 3.579, 5.5], [-10.849, 0.894, 5.5], [0.0, 3.579, 5.5], [-9.299, 5.368, 7.157], [-10.849, 2.684, 7.157], [-6.199, 5.368, 7.157], [-7.749, 2.684, 7.157], [-3.1, 5.368, 7.157], [-4.65, 2.684, 7.157], [-0.0, 5.368, 7.157], [-1.55, 2.684, 7.157], [-9.299, 1.79, 8.788], [-10.849, 4.474, 8.788], [-6.199, 1.79, 8.788], [-7.749, 4.474, 8.788], [-3.1, 1.79, 8.788], [-4.65, 4.474, 8.788], [0.0, 1.79, 8.788], [-1.55, 4.474, 8.788], [-7.749, 0.895, 8.788], [-9.299, 3.579, 8.788], [-4.65, 0.895, 8.788], [-6.199, 3.579, 8.788], [-1.55, 0.895, 8.788], [-3.1, 3.579, 8.788], [-10.849, 0.895, 8.788], [0.0, 3.579, 8.788], [-9.301, 0.001, 10.471], [-10.848, 2.685, 10.439], [-6.199, 0.0, 10.454], [-7.752, 2.685, 10.466], [-3.098, 0.0, 10.455], [-4.648, 2.685, 10.462], [0.005, 0.001, 10.471], [-1.544, 2.685, 10.465], [-9.314, 1.798, 12.156], [-10.848, 4.455, 12.155], [-6.205, 1.782, 12.137], [-7.739, 4.477, 12.151], [-3.093, 1.782, 12.137], [-4.649, 4.477, 12.121], [0.016, 1.798, 12.155], [-1.559, 4.477, 12.152], [-7.74, 0.891, 12.152], [-9.314, 3.569, 12.155], [-4.649, 0.89, 12.121], [-6.205, 3.586, 12.138], [-1.558, 0.891, 12.152], [-3.093, 3.586, 12.137], [-10.848, 0.912, 12.156], [-12.383, 3.569, 12.154], [-9.296, 5.366, 13.66], [-10.847, 2.686, 13.886], [-6.138, 5.369, 13.743], [-7.753, 2.684, 13.677], [-3.156, 5.368, 13.743], [-4.647, 2.681, 13.642], [0.001, 5.366, 13.659], [-1.541, 2.684, 13.677], [-12.864, 6.745, 16.004], [-8.826, 6.746, 16.004], [-17.043, 6.643, 16.0], [-12.861, 9.343, 16.004], [-8.828, 9.343, 16.005], [-17.043, 9.446, 16.0], [-15.059, 8.042, 15.974], [-10.844, 8.041, 16.37], [-6.629, 8.041, 15.972], [-14.821, 5.354, 16.106], [-10.844, 5.356, 15.979], [-6.869, 5.356, 16.106], [-14.981, 6.707, 18.122], [-10.847, 6.657, 18.198], [-6.712, 6.707, 18.122], [-14.982, 9.371, 18.122], [-10.847, 9.42, 18.2], [-6.712, 9.371, 18.121], [-12.905, 8.039, 18.141], [-8.789, 8.039, 18.143], [-17.047, 8.039, 18.073], [-12.93, 5.354, 18.107], [-8.764, 5.354, 18.106], [-17.047, 5.355, 18.139], [-12.912, 6.695, 20.21], [-8.779, 6.695, 20.21], [-17.045, 6.695, 20.21], [-12.912, 9.38, 20.21], [-8.779, 9.38, 20.21], [-17.045, 9.38, 20.21], [-14.978, 8.037, 20.21], [-10.845, 8.037, 20.21], [-6.712, 8.037, 20.21], [-14.978, 5.353, 20.21], [-10.845, 5.353, 20.21], [-6.712, 5.353, 20.21], [-14.978, 6.695, 22.23], [-10.845, 6.695, 22.23], [-6.712, 6.695, 22.23], [-14.978, 9.38, 22.23], [-10.845, 9.38, 22.23], [-6.712, 9.38, 22.23], [-12.912, 8.037, 22.23], [-8.779, 8.037, 22.23], [-17.045, 8.037, 22.23], [-12.912, 5.353, 22.23], [-8.779, 5.353, 22.23], [-17.045, 5.353, 22.23]]}, "structure_relaxed_by_DFT": {"cell_angstrom": [[-0.0, 5.369, 0.0], [-12.399, 0.0, 0.0], [0.0, 0.0, 27.73]], "elements": ["B", "B", "B", "B", "B", "B", "B", "B", "B", "B", "B", "B", "B", "B", "B", "B", "Nb", "Nb", "Nb", "Nb", "Nb", "Nb", "Nb", "Nb", "B", "B", "B", "B", "B", "B", "B", "B", "B", "B", "B", "B", "B", "B", "B", "B", "Nb", "Nb", "Nb", "Nb", "Nb", "Nb", "Nb", "Nb", "B", "B", "B", "B", "B", "B", "B", "B", "B", "B", "B", "B", "B", "B", "B", "B", "Nb", "Nb", "Nb", "Nb", "Nb", "Nb", "Nb", "Nb", "Al", "Al", "Al", "Al", "Al", "Al", "Ni", "Ni", "Ni", "Ni", "Ni", "Ni", "Al", "Al", "Al", "Al", "Al", "Al", "Ni", "Ni", "Ni", "Ni", "Ni", "Ni", "Al", "Al", "Al", "Al", "Al", "Al", "Ni", "Ni", "Ni", "Ni", "Ni", "Ni", "Al", "Al", "Al", "Al", "Al", "Al", "Ni", "Ni", "Ni", "Ni", "Ni", "Ni"], "positions_angstrom": [[-9.299, 1.789, 5.5], [-10.849, 4.474, 5.5], [-6.2, 1.789, 5.5], [-7.75, 4.474, 5.5], [-3.1, 1.789, 5.5], [-4.65, 4.474, 5.5], [-0.0, 1.789, 5.5], [-1.55, 4.474, 5.5], [-7.749, 0.894, 5.5], [-9.299, 3.579, 5.5], [-4.65, 0.894, 5.5], [-6.199, 3.579, 5.5], [-1.55, 0.894, 5.5], [-3.1, 3.579, 5.5], [-10.849, 0.894, 5.5], [0.0, 3.579, 5.5], [-9.299, 5.368, 7.157], [-10.849, 2.684, 7.157], [-6.199, 5.368, 7.157], [-7.749, 2.684, 7.157], [-3.1, 5.368, 7.157], [-4.65, 2.684, 7.157], [0.0, 5.368, 7.157], [-1.55, 2.684, 7.157], [-9.299, 1.79, 8.788], [-10.849, 4.474, 8.788], [-6.199, 1.79, 8.788], [-7.749, 4.474, 8.788], [-3.1, 1.79, 8.788], [-4.65, 4.474, 8.788], [0.0, 1.79, 8.788], [-1.55, 4.474, 8.788], [-7.749, 0.895, 8.788], [-9.299, 3.579, 8.788], [-4.65, 0.895, 8.788], [-6.199, 3.579, 8.788], [-1.55, 0.895, 8.788], [-3.1, 3.579, 8.788], [-10.849, 0.895, 8.788], [0.0, 3.579, 8.788], [-9.298, -0.001, 10.438], [-10.849, 2.684, 10.422], [-6.197, -0.0, 10.431], [-7.75, 2.684, 10.435], [-3.102, -0.0, 10.431], [-4.649, 2.684, 10.438], [-0.001, -0.001, 10.439], [-1.549, 2.684, 10.436], [-9.311, 1.797, 12.112], [-10.848, 4.461, 12.118], [-6.203, 1.782, 12.114], [-7.744, 4.474, 12.122], [-3.095, 1.783, 12.115], [-4.649, 4.48, 12.099], [0.013, 1.797, 12.112], [-1.554, 4.474, 12.122], [-7.744, 0.894, 12.122], [-9.311, 3.571, 12.112], [-4.649, 0.888, 12.098], [-6.203, 3.586, 12.116], [-1.554, 0.894, 12.122], [-3.095, 3.586, 12.116], [-10.848, 0.906, 12.119], [-12.386, 3.571, 12.112], [-9.305, 5.367, 13.62], [-10.848, 2.684, 13.887], [-6.151, 5.369, 13.749], [-7.766, 2.684, 13.654], [-3.146, 5.369, 13.748], [-4.649, 2.683, 13.612], [0.007, 5.367, 13.621], [-1.531, 2.684, 13.655], [-12.879, 6.741, 15.985], [-8.811, 6.741, 15.985], [-17.045, 6.647, 15.99], [-12.874, 9.35, 15.985], [-8.816, 9.35, 15.984], [-17.045, 9.443, 15.99], [-15.07, 8.044, 15.945], [-10.844, 8.042, 16.318], [-6.621, 8.043, 15.944], [-14.847, 5.357, 16.111], [-10.845, 5.363, 15.908], [-6.841, 5.357, 16.116], [-14.98, 6.714, 18.091], [-10.846, 6.663, 18.154], [-6.712, 6.714, 18.092], [-14.98, 9.371, 18.092], [-10.846, 9.423, 18.153], [-6.712, 9.37, 18.093], [-12.9, 8.043, 18.122], [-8.792, 8.043, 18.122], [-17.045, 8.043, 18.051], [-12.93, 5.358, 18.077], [-8.762, 5.358, 18.077], [-17.046, 5.358, 18.123], [-12.912, 6.7, 20.185], [-8.779, 6.7, 20.185], [-17.045, 6.7, 20.185], [-12.912, 9.384, 20.185], [-8.779, 9.384, 20.185], [-17.045, 9.384, 20.185], [-14.978, 8.042, 20.185], [-10.845, 8.042, 20.185], [-6.712, 8.042, 20.185], [-14.978, 5.358, 20.185], [-10.845, 5.358, 20.185], [-6.712, 5.358, 20.185], [-14.978, 6.7, 22.205], [-10.845, 6.7, 22.205], [-6.712, 6.7, 22.205], [-14.978, 9.384, 22.205], [-10.845, 9.384, 22.205], [-6.712, 9.384, 22.205], [-12.912, 8.042, 22.205], [-8.779, 8.042, 22.205], [-17.045, 8.042, 22.205], [-12.912, 5.358, 22.205], [-8.779, 5.358, 22.205], [-17.045, 5.358, 22.205]]}, "work_of_adhesion_is_capped": "The calculated work to part is larger than the metal's own work of cohesion, so the work of adhesion is the latter. The work to part is the interface's, and a margin of under about 0.1 J/m² doesn't settle which would break first.", "notes_on_the_results": {"warnings": ["The ceramic's top, from which the height is taken, is at its highest Nb, and 0.26 Å above the bare face's. Of the atoms in its outer 1 Å, 3 of 8 Nb have risen by 0.12 to 0.27 Å. The rest have kept their heights within 0.1 Å."]}, "run_times": ["search of a film's placings with PET-MAD (120 atoms): 70 s on 16 vCPUs (Intel Xeon).", "r²SCAN+rVV10 relaxation of a slab, 5 runs (48 to 120 atoms): 44 to 231 s each on 16 vCPUs (AMD EPYC, Intel Xeon)."]}